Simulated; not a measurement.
{"formula": "Ca2B2O5", "space_group": "P2_1/c", "property": "large polarons", "method": {"name": "r²SCAN, by Fröhlich's model and Feynman's solution of it, from the band masses, the Born charges and the vibrations at Γ", "program": "dft", "known_error": "In our tests on six simple semiconductors and halides, the electrons' coupling lay within 20% of the value that follows from measurements in five (listed by Devreese, arXiv:cond-mat/0004497) and was half of it in CuCl (whose measured phonon we took from memory), and holes, edges of d or f bands and compounds of Pb, Bi or Po weren't tested."}, "notes": ["Masses are in electron masses, at the polar phonons' energy from each band edge, and α is the Fröhlich coupling. The model leaves out short-range forces, which can trap a carrier whatever its α.", "The remaining notes are on the crystal's structure and ground state.", "The gap in r²SCAN is typically 20 to 30% too narrow, by our tests."], "caution": "The crystal's structure or ground state is in some doubt; see the notes after the results.", "values": {"electron_frohlich_coupling": 2.49, "electron_polaron_binding_meV": 170, "electron_polaron_mass_m_e": 0.9, "hole_frohlich_coupling": null, "hole_polaron_binding_meV": null, "hole_polaron_mass_m_e": null, "mean_longitudinal_polar_phonon_meV": 66}, "structure": {"cell": {"a": 7.188, "b": 5.171, "c": 11.499, "beta": 93.23}, "sites": [["Ca", "4e", 0.119, 0.0621, 0.3673], ["Ca", "4e", 0.3756, 0.6, 0.1656], ["B", "4e", 0.1626, 0.0608, 0.0886], ["B", "4e", 0.3449, 0.5762, 0.4042], ["O", "4e", 0.0914, 0.5824, 0.6747], ["O", "4e", 0.1439, 0.1805, 0.5712], ["O", "4e", 0.2702, 0.5954, 0.5147], ["O", "4e", 0.3546, 0.1473, 0.8441], ["O", "4e", 0.3932, 0.695, 0.857]], "relaxed_in": "r²SCAN", "starting_structure": "a measured one from the Crystallography Open Database"}, "ground_state": {"method": "r²SCAN", "program": "dft", "energy_above_hull_meV_per_atom": 5, "magnetic_order": "none"}, "notes_on_the_results": {"notes": ["ε∞ is 2.80 and ε₀ is 7.62, and 1/ε∞ − 1/ε₀, as a mean over directions, is 0.227. The longitudinal polar modes that screen most lie between 41 and 178 meV. One mean stands for them only roughly.", "Electrons, at Γ: the conductivity mass is 0.54, and α uses ⟨√m⟩² = 0.53. Summed over the polar modes, α is 2.49, and with a mean phonon of 66 meV the length √(ħ/2mω) is 10.4 Å. The polaron is bound by 170 meV, and its mass is 0.90.", "Holes, at Γ: the conductivity mass is 3.7, and α uses ⟨√m⟩² = 4.7. Summed over the polar modes, α is 7.53, and with a mean phonon of 65 meV the length √(ħ/2mω) is 3.5 Å. The polaron is bound by 578 meV, and its mass is 170. With the band's anisotropy, the coupling adds to the polaron's mass, to first order, as α = 11.19 would in a round band. By direction and band, the masses run from about 1.4 to 25 or more, so one mass stands for them only roughly. The polaron's binding and mass are unsure, since so strongly coupled a carrier may well trap itself and hop, which a large polaron's model doesn't describe. Many carriers would lie further from the edge than the band was followed, so the conductivity mass and the polaron's mass are rough. None of these numbers for the holes counts as a value, since in some directions their band turns back short of the energy at which its mass is fitted, so that the fitted masses jump from one direction to the next.", "Each band within 0.12 eV of an edge is calculated out to 0.4 Å⁻¹ from it, and interpolated smoothly between the calculated directions. The conductivity mass is from the carriers' mean squared speed in those bands, by Boltzmann's weights. Their kT is set to two fifths of the phonons' energy, so that a parabolic band's current would be carried at that energy.", "For the coupling and the range of masses, a band is taken as a parabola in each direction, which understates α and the polaron's mass where it flattens further out. Where it doesn't reach the phonons' energy, the parabola is fitted where it comes nearest to that, and is rough. In the coupling, a split-off band counts by its Boltzmann factor at 300 K, or is left out if it's over 0.04 eV away and flat in some direction. A polaron's mass is the conductivity mass times the factor that Feynman's whole solution gives for the ellipsoid that best fits its band.", "The remaining notes are on the crystal's structure and ground state.", "The crystal lies 5 meV per atom above another structure of this formula, a measured one (COD 9017592) in space group P2_1/c too but with its atoms arranged differently."]}, "run_times": {"this_property": ["r²SCAN DFPT Γ-point phonons, permittivity and Born charges with their ground state (36 atoms, 24 k-points, further k-points of its own for the field's response): 1.9 min on 16 vCPUs (Intel Xeon).", "r²SCAN single point with band energies (36 atoms, 24 k-points, bands at 105 k-points): 41 s on 16 vCPUs (Intel Xeon).", "Together these used 41 vCPU-minutes."]}}